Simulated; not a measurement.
{"formula": "CuGa3As2Se2", "space_group": "P-4m2", "property": "point defect", "of": {"defect": "Se on As's site"}, "method": {"name": "r²SCAN supercell at one k-point, searched from several starting structures in PBEsol, corrected for its size, and set against HSE06's band edges", "program": "VASP 6.6.1, with our DFT code for the band edges and the permittivity, and pydefect 0.10.1 for the correction", "known_error": "This sort of defect wasn't checked systematically, but donors' levels deeper than 0.1 eV were 0.4 eV from measured ones on average, and anion vacancies' 0.6 eV; formation energies were 0.5 eV off for Schottky and Frenkel pairs, nearly all in halides, and a like calculation of neutral oxygen vacancies was 0.8 eV off."}, "notes": ["Charges from +1 to −1 were calculated, in a supercell of 64 atoms whose images lie 11.2 Å apart. There, at one mean-value k-point, away from Γ, VASP relaxed nine defect structures with PBEsol, and then, with r²SCAN, the best at each charge that the defect held. A relaxation stops, often at its first step in the second functional, once it is predicted to gain under 4 meV more in the first or 8 meV in the second, and that gain is counted. One that runs out of steps may have up to 50 meV left. The size correction (after Kumagai and Oba) uses a static permittivity of 11.5 to 12.3 by axis, from our DFT code's perturbation theory with r²SCAN. That functional gives this crystal a direct gap of only 0.30 eV, so the permittivity is a rough one, from a coarse k-mesh that avoids the points of high symmetry.", "The remaining notes are on the crystal's structure and ground state.", "r²SCAN puts Cu's and Ag's filled d levels too high, so such a compound's gap is typically 0.6 to 1.1 eV too narrow, and can close."], "caution": "Some of these results are doubtful; see the notes after them.", "structure": {"cell": {"a": 3.976, "c": 11.282}, "sites": [["Cu", "1a", 0, 0, 0], ["Ga", "1d", 0, 0, 0.5], ["Ga", "2f", 0.5, 0.5, 0.2484], ["As", "2g", 0, 0.5, 0.3737], ["Se", "2g", 0, 0.5, 0.8801]], "relaxed_in": "r²SCAN", "starting_structure": "a calculated one, made by putting other elements into a structure from the Materials Project or the Crystallography Open Database and relaxing it with the learned potential PET-OMat"}, "values": {"host_band_gap_eV": 0.97, "stable_charges": [1, 0], "transition_levels": [{"charges": "+1/0", "above_valence_band_eV": 0.96, "below_conduction_band_eV": 0.01, "kind": "shallow donor"}], "formation_energy_with_fermi_level_at_valence_band_top_eV": {"+1": -0.07, "0": 0.9}, "formation_energy_with_fermi_level_in_mid_gap_eV": 0.42, "growth_for_these_energies": {"favours_the_defect": "most", "chemical_potentials_from_elements_at_0_K_eV": {"Se": -0.75, "As": -0.27}, "in_equilibrium_with": ["the phases into which the crystal would decompose, in its place", "solid CuGaSe₂ from the Materials Project", "solid GaSe from the Materials Project"]}, "opposite_growth": {"chemical_potentials_from_elements_at_0_K_eV": {"Se": -0.7, "As": 0.0}, "in_equilibrium_with": ["the phases into which the crystal would decompose, in its place", "elemental As", "elemental Cu", "solid GaAs from the Materials Project"], "adds_to_formation_energy_eV": 0.22}}, "ground_state": {"method": "r²SCAN", "program": "our DFT code", "energy_above_hull_meV_per_atom": 9, "magnetic_order": "none"}, "notes_on_the_results": {"notes": ["Aligned by the mean electrostatic potential, HSE06's valence-band top lies 0.48 eV below r²SCAN's, and its conduction-band bottom 0.21 eV above r²SCAN's, whose gap is 0.29 eV with the supercell's settings. Unless it is said below, a deep level stays put while those edges move, so its depth changes by that edge's shift.", "The level (+1/0) is shallow: no deeper state of its electron was found by a search that began in PBEsol, and a hydrogen-like model with a calculated band mass of 0.083 free-electron masses binds it by under 0.01 eV.", "At a charge of +1, it has 4 Ga at 2.54 Å, where As had 4 Ga at 2.44 Å.", "These energies put the crystal 9 meV per atom above its competing phases of other formulas, which is within the functional's error, so it is taken as level with them, which narrows the chemical potentials' range or fixes them.", "At a charge of −1 the extra electrons spread widely from each of the search's usual starting structures that settled in PBEsol, whose conduction band lies too low. So four distorted starting structures were relaxed again at a k-point where that band lies 0.74 eV higher. The lowest structure that kept those electrons localised was relaxed in r²SCAN at the usual k-point, and kept them there too.", "With the Fermi level at the valence-band top, the formation energy is 2.75 eV at a charge of −1. By these runs that charge is never stable, and in a larger cell the defect may not keep it.", "With the Fermi level less than 0.07 eV above the valence-band top its energy is below zero, so it would form until it had pushed the Fermi level back.", "With so narrow a gap in r²SCAN the bands are far from parabolic, so the band mass is rough, and so is a shallow level's depth. Only the nearest neighbours are listed, so longer bonds may be left out."]}, "run_times": {"this_property": ["Our DFT code, r²SCAN single point (8 atoms, 50 k-points): 9 s on 4 vCPUs (AMD EPYC).", "Our DFT code, HSE06 single point with band energies, 2 runs (8 atoms, 147 k-points): 71 s (bands at 2 k-points) and 2.4 min (bands at 5 k-points) on 16 vCPUs (AMD EPYC).", "Our DFT code, HSE06 single point (8 atoms, 147 k-points): 47 s on 16 vCPUs (AMD EPYC).", "Our DFT code, r²SCAN single point with band energies (8 atoms, 150 k-points, bands at 4 k-points): 14 s on 4 vCPUs (AMD EPYC).", "Our DFT code, r²SCAN DFPT permittivity and Born charges with their ground state (8 atoms, 50 k-points): 4.5 min on 4 vCPUs (AMD EPYC).", "Our DFT code, r²SCAN DFPT Γ-point phonons with their ground state (8 atoms, 50 k-points): 24 min on 4 vCPUs (AMD EPYC).", "pydefect, finite-size charge corrections, 9 runs: 2 to 3 s each on 4 vCPUs, summing to 19 s.", "Its runs, timed or not, include those on the perfect crystal, and any on an element, but not those behind its hull of competing phases."]}}